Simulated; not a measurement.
{"formula": "AgPbSn2Br8", "space_group": "P2/m", "property": "relaxed structure and formation energy", "method": {"name": "r²SCAN+rVV10", "program": "dft"}, "notes": ["The values with spin–orbit coupling rest on a further run, with no atom moved. All the others leave it out. In our tests on four compounds of Pb, formation energies lay 0.12 eV per atom below measured enthalpies on average without the coupling, and 0.03 below with it.", "The hull is built from a list of measured and predicted phases of these elements, in the same method. Most of those were relaxed by a learned potential and then loosely by DFT, which in a few left the potential's cell as it was.", "In our tests the cohesive energies of 22 transition metals missed by 0.4 eV per atom on average, and a compound carries its elements' errors in proportion.", "Without spin–orbit coupling, which lowers free atoms of Tl, Pb, Bi and Po, the cohesive energy is too high.", "The states at the Fermi level are averaged over about 0.1 eV.", "A label such as Br1 counts that element's sites, in the structure's order.", "Our list of phases has no other structure of this formula, so none was compared."], "caution": "Some of these results are doubtful; see the notes after them.", "structure": {"cell": {"a": 6.616, "b": 8.559, "c": 6.953, "beta": 92.52}, "sites": [["Ag", "1a", 0, 0, 0], ["Pb", "1b", 0, 0.5, 0], ["Sn", "2l", 0.5, 0.2426, 0.5], ["Br", "2m", 0.2651, 0, 0.6522], ["Br", "2n", 0.2505, 0.5, 0.6551], ["Br", "4o", 0.2438, 0.2276, 0.1586]], "relaxed_in": "r²SCAN+rVV10", "before_relaxation": {"source": "a calculated one from the Alexandria database", "space_group": "P2/m", "cell": {"a": 6.878, "b": 8.778, "c": 7.075, "beta": 93.52}, "sites": [["Ag", "1a", 0, 0, 0], ["Pb", "1b", 0, 0.5, 0], ["Sn", "2l", 0.5, 0.2424, 0.5], ["Br", "2m", 0.2945, 0, 0.6673], ["Br", "2n", 0.2797, 0.5, 0.6821], ["Br", "4o", 0.2138, 0.2262, 0.1803]]}}, "values": {"formation_energy_eV_per_atom": -0.734, "energy_above_hull_meV_per_atom": 76, "cohesive_energy_eV_per_atom": 2.82, "band_gap_eV": 0.0, "states_at_fermi_level_per_eV_per_atom": 0.26, "unenhanced_sommerfeld_coefficient_mJ_per_K2_per_mol_of_atoms": 0.61, "density_g_per_cm3": 5.03, "volume_Å3_per_atom": 32.78, "magnetic_order": "none", "formation_energy_with_spin_orbit_eV_per_atom": -0.705, "band_gap_with_spin_orbit_eV": 0.0, "states_at_fermi_level_with_spin_orbit_per_eV_per_atom": 0.26, "dimensions_of_bonding": 3, "is_polar": false, "nearest_neighbours_Å": {"Ag–Br": 2.73, "Sn–Br": 2.83, "Pb–Br": 2.97}, "neighbours": {"Ag": "6 Br (4 at 2.73 and 2 at 3.05 Å) [AgBr₆ octahedron, uneven bonds]", "Pb": "6 Br (2 at 2.97 and 4 at 3.02 Å) [PbBr₆ octahedron, angles 79 to 101°]", "Sn": "6 Br (2 at 2.83, 2 at 2.86 and 2 at 2.98 Å) [SnBr₆ octahedron, angles 85 to 95°]", "Br1": "2 Sn at 2.83 Å and 1 Ag at 3.05 Å", "Br2": "1 Pb at 2.97 Å and 2 Sn at 2.98 Å", "Br3": "1 Ag at 2.73 Å, 1 Sn at 2.86 Å and 1 Pb at 3.02 Å"}, "lowest_mixture_of_other_formulas": [{"formula": "SnBr2", "space_group": "Pnma", "share_of_atoms": 0.375, "formation_energy_eV_per_atom": -0.832, "structure_is_from": "the Materials Project"}, {"formula": "Ag2SnBr6", "space_group": "R-3", "share_of_atoms": 0.375, "formation_energy_eV_per_atom": -0.624, "structure_is_from": "our own calculations"}, {"formula": "PbBr2", "space_group": "Pnma", "share_of_atoms": 0.25, "formation_energy_eV_per_atom": -1.055, "structure_is_from": "the Materials Project"}], "energy_above_that_mixture_meV_per_atom": 76}, "notes_on_the_results": {"notes": ["DFT reaches this structure both by itself and after a learned potential has taken the relaxation's first steps. No distortion of lower symmetry was looked for, except any that an order of spins or orbitals brings, so the crystal may be unstable against one.", "Through its 6 Br, Ag shares edges with 2 Pb, and corners with 8 Sn. Through its 6 Br, Pb shares edges with 2 Ag, and corners with 8 Sn. Through its 6 Br, Sn shares edges with 2 Sn, and corners with 4 Ag and 4 Pb.", "The formation energy is relative to fcc Ag, fcc Pb, grey Sn and solid Br₂.", "No lower state came from starting with parallel spins.", "Its Fermi level lies about 0.4 eV below a gap of about 2.1 eV, with 1 hole between them for every 12 atoms.", "In our runs, under 1% of the halogen-rich crystals that began from a measured structure were metals without moments. So the real crystal may distort, split its valences or take moments, and have a gap, though HSE06 seldom opened one in such a metal's own structure."], "on_the_method": {"known_error": "On compounds with a large volume per atom in our tests, it missed measured formation enthalpies by 0.06 eV per atom and volumes by 1.7% on average. Its competing phases and elements may have used any of our builds. Put on one zero, their energies agreed within 0.13 meV per atom in nine of ten, but about one magnetic run in fifty ended in another state."}}, "run_times": {"relaxation_and_ground_state": ["The learned potential PET-MAD, first guess at the structure, which DFT may not use (12 atoms): 15 s on 4 vCPUs (Intel Xeon).", "r²SCAN+rVV10 single point, 3 runs (12 atoms): from 10 s (54 k-points, light settings) to 18 s (24 k-points, spin-polarised) on 4 vCPUs (Intel Xeon), summing to 43 s.", "r²SCAN+rVV10 single point, 3 runs (12 atoms): from 6 s (54 k-points, spin-polarised, light settings) to 12 s (224 k-points) on 16 vCPUs, summing to 26 s.", "r²SCAN+rVV10 relaxation, 2 runs (12 atoms): 9 s (36 k-points, 6 steps) and 18 s (96 k-points, 8 steps) on 16 vCPUs (Intel Xeon).", "r²SCAN+rVV10 single point with band energies (12 atoms, 108 k-points, bands at 204 k-points): 15 s on 16 vCPUs (Intel Xeon).", "r²SCAN+rVV10 single point with density of states (12 atoms, 54 k-points, 432-point k-mesh for the density of states): 12 s on 16 vCPUs (Intel Xeon).", "r²SCAN+rVV10+SOC single point with density of states (12 atoms, 54 k-points, 432-point k-mesh for the density of states): 79 s on 16 vCPUs (Intel Xeon).", "Together these used 46 vCPU-minutes."]}}